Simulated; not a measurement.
{"formula": "Ba2CdNpO6", "space_group": "P2_1/c", "property": "relaxed structure and formation energy", "method": {"name": "r²SCAN", "program": "dft", "known_error": "On compounds of Pa to Cm in our tests, with or without rVV10, it missed over 50 measured formation enthalpies by 0.07 to 0.08 eV per atom and 147 volumes by 2.2% on average."}, "notes": ["A learned potential took the relaxation's first steps, and DFT finished it. No distortion of lower symmetry was looked for, except any that an order of spins or orbitals brings, so the crystal may be unstable against one.", "The values with spin–orbit coupling rest on a further run, with no atom moved and the spins started along c. All the others leave it out. With Pa to Cm we haven't tested the coupling's effect on the formation energy against measurement, and it can differ much between functionals and between programs.", "The hull is built from a list of measured and predicted phases of these elements, in the same method. Most of those were relaxed by a learned potential and then loosely by DFT, which in a few left the potential's cell as it was.", "In our tests the cohesive energies of Th to Cm missed by up to 1 eV per atom.", "A label such as O1 counts that element's sites, in the structure's order.", "The formation energy is relative to bcc Ba, hcp Cd, α-Np and O₂ molecules.", "A partly filled 5f shell has several states in r²SCAN, and a calculation can end in one that is up to 0.1 eV per atom above the lowest, with another gap and another ranking of the magnetic orders.", "The moments on neptunium are the spins alone, without the orbital moment, which opposes the spin and is usually as large or larger. The real moments on neptunium, and their order, may be quite different, or they may vanish.", "Neptunium has no stable isotope, so this crystal is radioactive.", "With spin–orbit coupling a gap in r²SCAN is usually too narrow, so it needn't be nearer the real one than the gap without.", "r²SCAN can choose the wrong magnetic order, or give one to a crystal that really has none."], "structure": {"cell": {"a": 6.121, "b": 6.059, "c": 10.522, "beta": 125.47}, "sites": [["Ba", "4e", 0.2531, 0.0111, 0.7494], ["Cd", "2a", 0, 0, 0], ["Np", "2d", 0.5, 0, 0.5], ["O", "4e", 0.2016, 0.0061, 0.2636], ["O", "4e", 0.2812, 0.7226, 0.0323], ["O", "4e", 0.3133, 0.2463, 0.0336]], "relaxed_in": "r²SCAN", "before_relaxation": {"source": "a calculated one from the Alexandria database", "space_group": "P2_1/c", "cell": {"a": 6.179, "b": 6.14, "c": 10.646, "beta": 125.34}, "sites": [["Ba", "4e", 0.2537, 0.0178, 0.7494], ["Cd", "2a", 0, 0, 0], ["Np", "2d", 0.5, 0, 0.5], ["O", "4e", 0.2018, 0.0104, 0.2653], ["O", "4e", 0.2761, 0.7143, 0.0325], ["O", "4e", 0.323, 0.2413, 0.035]]}}, "values": {"formation_energy_eV_per_atom": -2.889, "energy_above_hull_meV_per_atom": 0, "cohesive_energy_eV_per_atom": 5.54, "band_gap_eV": 2.3, "gap_is_direct": true, "least_direct_gap_eV": 2.3, "density_g_per_cm3": 7.53, "volume_Å3_per_atom": 15.89, "magnetic_order": "antiferromagnetic", "kind_of_order_is_decided_in_this_method": true, "net_moment_μB_per_formula_unit": 0.0, "formation_energy_with_spin_orbit_eV_per_atom": -2.918, "band_gap_with_spin_orbit_eV": 1.93, "dimensions_of_bonding": 3, "is_polar": false, "nearest_neighbours_Å": {"Np–O": 2.06, "Cd–O": 2.29, "Ba–O": 2.71}, "neighbours": {"Ba": "12 O at 2.71 to 3.42 Å [distorted BaO₁₂ cuboctahedron]", "Cd": "6 O at 2.29 Å [CdO₆ octahedron]", "Np": "6 O at 2.06 Å [NpO₆ octahedron]", "O1": "1 Np at 2.06 Å, 1 Cd at 2.29 Å and 3 Ba (1 at 2.71, 1 at 2.95 and 1 at 3.16 Å)", "O2": "1 Np at 2.06 Å, 1 Cd at 2.29 Å and 4 Ba at 2.78 to 3.37 Å", "O3": "1 Np at 2.06 Å, 1 Cd at 2.29 Å and 4 Ba at 2.77 to 3.39 Å"}, "shortest_distances_of_other_pairs_Å": {"Ba–Cd": 3.65, "Ba–Np": 3.66}, "lowest_mixture_of_other_formulas": [{"formula": "Ba2NpO5", "space_group": "C2/c", "share_of_atoms": 0.8, "formation_energy_eV_per_atom": -3.254, "structure_is_from": "Alexandria"}, {"formula": "CdO", "space_group": "Fm-3m", "share_of_atoms": 0.2, "formation_energy_eV_per_atom": -1.257, "structure_is_from": "the Materials Project"}], "energy_above_that_mixture_meV_per_atom": -34}, "notes_on_the_results": {"notes": ["Through its 12 O, Ba shares faces with 6 Ba, 4 Cd and 4 Np, and corners with 12 Ba. Through its 6 O, Cd shares faces with 8 Ba, and corners with 6 Np. Through its 6 O, Np shares faces with 8 Ba, and corners with 6 Cd.", "Another structure of this formula, one built by analogy with a form of Ba₂CdUO₆, in space group Fm-3m, lies 15 meV per atom above the crystal.", "The relaxed crystal is itself among the listed phases, one from Alexandria.", "The band gap is direct, at the zone-boundary point k = (0, 0.5, 0.5). The valence bands are as high at the zone-boundary point k = (0.5, 0.5, 0), to within 0.01 eV. r²SCAN puts the filled 5f levels of neptunium too high and the empty ones too low, so the real gap may be much wider than r²SCAN's, as it was by 1.5 to 2 eV in our tests of three dioxides. Here k is in the reciprocal axes of the conventional cell."]}, "run_times": {"relaxation_and_ground_state": ["The learned potential PET-OMat, first guess at the structure, which DFT may not use (20 atoms): 12 s on 4 vCPUs (AMD EPYC).", "r²SCAN single point, 5 runs (20 atoms): from 9 s (36 k-points, light settings) to 54 s (32 k-points, spin-polarised, light settings) on 4 vCPUs (AMD EPYC), summing to 2.7 min.", "r²SCAN single point, 15 runs (spin-polarised): from 21 s (20 atoms, 36 k-points, light settings) to 2.0 min (40 atoms, 16 k-points, light settings) on 16 vCPUs, summing to 13 min.", "r²SCAN relaxation, 4 runs (20 atoms, spin-polarised): from 79 s to 2.4 min (both of those: 108 k-points, 2 steps) on 16 vCPUs (Intel Xeon), summing to 7.7 min.", "r²SCAN single point with band energies, 3 runs (20 atoms, spin-polarised): from 35 s (24 k-points, bands at 14 k-points) to 81 s (108 k-points, bands at 60 k-points) on 16 vCPUs, summing to 2.9 min.", "r²SCAN+SOC single point with band energies, 2 runs (20 atoms, 24 k-points): 1.9 min (bands at 14 k-points) and 14 min (with a search for the band edges over many further k-points) on 16 vCPUs (Intel Xeon).", "Together these used 11 vCPU-hours."]}}